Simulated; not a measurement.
{"formula": "Pd3Au4Zn", "space_group": "C2/m", "property": "Bader charges", "method": {"name": "r²SCAN, with Bader's analysis of the density", "program": "our DFT code", "known_error": "In our tests on over 100 crystals, our DFT code's and VASP's mean charges of an element differed by 0.01 e in the median, and by about 0.3 e at most, in perchlorates, where our DFT code's match a calculation with all the electrons."}, "notes": ["Sites are numbered by element in the order of the structure's list, and are given only where an element's atoms differ by 0.05 e or more.", "A Bader charge is not an oxidation state: in a salt it's usually smaller, and in an alloy it also counts how the atoms share the space.", "Our own script averages the atoms' charges, and gives any maximum of the density on a bond between two like atoms of a non-metal or metalloid to those atoms.", "Electrons between the atoms, as in an electride, count as an atom's unless the density has a maximum there.", "The values leave out spin–orbit coupling."], "values": {"mean_charges_e": {"Pd": -0.03, "Au": -0.13, "Zn": 0.61}, "charges_of_unlike_sites_e": {"Pd1": -0.12, "Pd2": 0.02}, "mean_basin_volumes_Å3": {"Pd": 15.7, "Au": 17.3, "Zn": 11.8}}, "structure": {"cell": {"a": 18.16, "b": 2.911, "c": 4.869, "beta": 94.14}, "sites": [["Pd", "2a", 0, 0, 0], ["Pd", "4i", 0.2505, 0, 0.7485], ["Au", "4i", 0.1219, 0, 0.3804], ["Au", "4i", 0.375, 0, 0.1234], ["Zn", "2d", 0, 0.5, 0.5]], "relaxed_in": "r²SCAN", "starting_structure": "a calculated one from the Alexandria database"}, "ground_state": {"method": "r²SCAN", "program": "our DFT code", "energy_above_hull_meV_per_atom": 85, "magnetic_order": "none"}, "run_times": {"this_property": ["Our DFT code, r²SCAN single point with Bader charges (8 atoms, 720 k-points): 23 s on 16 vCPUs (Intel Xeon)."]}}